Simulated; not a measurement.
{"formula": "NaCa2Al2(PO4)2(OH)F4·2H2O", "space_group": "P2_1/m", "property": "electric field gradients and quadrupole couplings", "method": {"name": "r²SCAN", "program": "dft", "known_error": "In our tests on 74 crystals, 83 quadrupole couplings of various elements lay typically 10% from the measured ones, and within 25% four times in five, though small ones can be far off."}, "notes": ["The gradients are for atoms at rest. Vzz is the tensor's principal value of largest size. A coupling is the size of eQVzz/h, for the isotope's tabulated quadrupole moment Q (Stone, IAEA, INDC(NDS)-0833, 2021). A site's number counts its element's sites in the structure's order.", "Our tests had no ²H. Where water or a CH₃, NH₃ or NH₄ group turns, a measured coupling is an average, and can be far smaller.", "The remaining notes are on the crystal's structure and ground state.", "The gap in r²SCAN is typically 20 to 30% too narrow, by our tests."], "caution": "Some of these results are doubtful; see the notes after them.", "values": {"sites": {"Na": {"Vzz_1e21_V_per_m2": -0.88, "asymmetry": 0.61, "isotope": "23Na", "quadrupole_coupling_size_MHz": 2.22, "highest_NQR_line_MHz": 1.18}, "Ca": {"Vzz_1e21_V_per_m2": -1.64, "asymmetry": 0.93, "isotope": "43Ca", "quadrupole_coupling_size_MHz": 1.61, "highest_NQR_line_MHz": 0.313}, "Al": {"Vzz_1e21_V_per_m2": -1.31, "asymmetry": 0.56, "Vzz_axis": "along its bonds to F and O", "isotope": "27Al", "quadrupole_coupling_size_MHz": 4.66, "highest_NQR_line_MHz": 1.32}, "H1": {"Vzz_1e21_V_per_m2": 3.55, "asymmetry": 0.08, "isotope": "2H", "quadrupole_coupling_size_MHz": 0.245, "highest_NQR_line_MHz": 0.189}, "H2": {"Vzz_1e21_V_per_m2": 2.83, "asymmetry": 0.1, "isotope": "2H", "quadrupole_coupling_size_MHz": 0.195, "highest_NQR_line_MHz": 0.151}, "H3": {"Vzz_1e21_V_per_m2": 2.47, "asymmetry": 0.12, "isotope": "2H", "quadrupole_coupling_size_MHz": 0.171, "highest_NQR_line_MHz": 0.133}, "P1": {"Vzz_1e21_V_per_m2": 1.59, "asymmetry": 0.88}, "P2": {"Vzz_1e21_V_per_m2": 2.15, "asymmetry": 0.91}, "O1": {"Vzz_1e21_V_per_m2": 8.53, "asymmetry": 0.05, "isotope": "17O", "quadrupole_coupling_size_MHz": 5.28, "highest_NQR_line_MHz": 1.58}, "O2": {"Vzz_1e21_V_per_m2": 7.77, "asymmetry": 0.35, "isotope": "17O", "quadrupole_coupling_size_MHz": 4.81, "highest_NQR_line_MHz": 1.41}, "O3": {"Vzz_1e21_V_per_m2": 8.91, "asymmetry": 0.14, "isotope": "17O", "quadrupole_coupling_size_MHz": 5.52, "highest_NQR_line_MHz": 1.65}, "O4": {"Vzz_1e21_V_per_m2": 8.19, "asymmetry": 0.16, "isotope": "17O", "quadrupole_coupling_size_MHz": 5.07, "highest_NQR_line_MHz": 1.51}, "O5": {"Vzz_1e21_V_per_m2": 11.0, "asymmetry": 0.88, "isotope": "17O", "quadrupole_coupling_size_MHz": 6.81, "highest_NQR_line_MHz": 1.84}, "O6": {"Vzz_1e21_V_per_m2": -11.0, "asymmetry": 0.73, "isotope": "17O", "quadrupole_coupling_size_MHz": 6.82, "highest_NQR_line_MHz": 1.89}, "O7": {"Vzz_1e21_V_per_m2": 9.05, "asymmetry": 0.56, "isotope": "17O", "quadrupole_coupling_size_MHz": 5.6, "highest_NQR_line_MHz": 1.59}, "O8": {"Vzz_1e21_V_per_m2": 9.65, "asymmetry": 0.37, "isotope": "17O", "quadrupole_coupling_size_MHz": 5.97, "highest_NQR_line_MHz": 1.75}, "F1": {"Vzz_1e21_V_per_m2": 5.9, "asymmetry": 0.53}, "F2": {"Vzz_1e21_V_per_m2": 5.76, "asymmetry": 0.68}}}, "structure": {"cell": {"a": 5.434, "b": 10.684, "c": 9.465, "beta": 105.44}, "sites": [["Na", "2e", 0.2077, 0.25, 0.1886], ["Ca", "4f", 0.2415, 0.5828, 0.645], ["Al", "4f", 0.2257, 0.5938, 0.2418], ["H", "2e", 0.9642, 0.25, 0.6416], ["H", "4f", 0.1729, 0.5184, 0.9387], ["H", "4f", 0.2268, 0.1214, 0.895], ["P", "2e", 0.3697, 0.25, 0.5448], ["P", "2e", 0.6417, 0.25, 0.0097], ["O", "2e", 0.0816, 0.25, 0.4724], ["O", "2e", 0.3517, 0.25, 0.9741], ["O", "2e", 0.5219, 0.25, 0.4291], ["O", "2e", 0.7646, 0.25, 0.1763], ["O", "2e", 0.8977, 0.25, 0.728], ["O", "4f", 0.1326, 0.0421, 0.8558], ["O", "4f", 0.2612, 0.6337, 0.0565], ["O", "4f", 0.4414, 0.1317, 0.6443], ["F", "4f", 0.1401, 0.5317, 0.4035], ["F", "4f", 0.3396, 0.0587, 0.214]], "relaxed_in": "r²SCAN", "starting_structure": "a measured one from the Crystallography Open Database"}, "ground_state": {"method": "r²SCAN", "program": "dft", "energy_above_hull_meV_per_atom": 0, "magnetic_order": "none"}, "notes_on_the_results": {"notes": ["By Löwdin's projections, Al's p orbital along the axis of Vzz holds 0.38 electrons, and the two across it 0.40 each on average. These counts move charge from anions to cations, so they compare only between sites with like neighbours, and to about 0.03 electron. In our tests an imbalance of under 0.2 electron followed the gradient poorly.", "Where the asymmetry is near 1, Vzz's sign and axis say little."]}, "run_times": {"this_property": ["r²SCAN single point with electric field gradients (54 atoms, 72 k-points): 21 s on 16 vCPUs (AMD EPYC).", "r²SCAN single point (54 atoms, 72 k-points): 33 s on 16 vCPUs (AMD EPYC).", "Together these used 14 vCPU-minutes."]}}